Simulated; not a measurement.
{"fragment": "CH3CHC", "formula": "C3H4", "face": "β-Mo₂N(001)", "about": "Part of a network of reactions for the thermal atomic layer deposition of Mo2N on itself. The slab was cut from the crystal at rev-vdW-DF2's lattice (a = 4.244, c = 7.987 Å), and is 10.3 Å thick, with its lowest 67% of atoms held and Mo and N outermost. In rev-vdW-DF2 it had the lowest surface energy of 12 endings with the film's own formula, of 8 low-index faces that aren't polar, each in its smallest cell. In rev-vdW-DF2's tests of this slab with Cl, CO and an adatom, a finer k-mesh than the energies' moved an energy of adsorption by up to 0.03 eV (1.3%), a wider cell (where the site was the same) by 0.01 eV (0.4%), and more held layers by 0.01 eV (0.6%), where the percentages are of those energies' mean size. In rev-vdW-DF2 3.5% of the bulk crystal's phonon modes are imaginary, down to 125i cm⁻¹, so it may distort, though this slab didn't. By that functional's static energies this ending would take up more N wherever the film is stable, so a lone fragment here binds to a face that would probably be partly covered. Vibrations are taken on a rigid slab, so by the reduced mass the stretch of a bond to one of its N, other than H's, can be a quarter or more too low. The film is taken to be this form of the crystal, though it may grow in another, or be amorphous.", "method": "Plane-wave PAW DFT. rev-vdW-DF2 made the structures and vibrations, from starts that learned potentials proposed, and r²SCAN+rVV10, optB88-vdW and RPBE are single points on those structures. optB88-vdW is close kin to rev-vdW-DF2, so their agreement shows little, and RPBE has no dispersion, so it binds large fragments too weakly. A star marks what is adsorbed. Each fragment is alone in its cell on a clean face, where a film that grows is crowded and rough. Energies are electronic, with no zero-point energy unless they say so. The slab is Mo72N36, with its lowest 72 atoms held, in a cell of 1.08 nm² by 27.5 Å, with a dipole correction. Its k-mesh is 2×2 shifted for structures and 3×3 shifted for energies, which are extrapolated from a Gaussian smearing of 0.2 eV. Each energy had a search for lower electronic states. rev-vdW-DF2's also tested for a magnet, and the other methods have spin only where it found one. Free molecules and solids were relaxed in rev-vdW-DF2 too, in cells and meshes of their own, and each method has one cutoff for them and the slab. Atoms count as bonded within 1.22 times the sum of their covalent radii plus 0.1 Å, and hollows of different stacking aren't told apart. Wavenumbers are with the slab held still, so by the reduced mass the stretch of a bond to one of its atoms is too low, by up to about half where that atom is much the lighter.", "search": "The learned potential PET-MAD relaxed 112 starts, which were made by docking it at random sites. It then tried 64 changes to the lowest. Another learned potential relaxed 144 more starts. DFT relaxed 3 of the proposed structures.", "known_errors": ["Against 9 binding energies of H, O and small molecules on Ru, Rh and Ir, derived from measurements, the mean absolute error was 0.33 eV (29% of the mean size) in rev-vdW-DF2, 0.49 (43%) in r²SCAN+rVV10, 0.33 (29%) in optB88-vdW and 0.29 (25%) in RPBE. In rev-vdW-DF2, all of them were too strong. RPBE's error is mostly that of NH₃ and two alkanes, which it binds too weakly or not at all. In rev-vdW-DF2, 7 differences between them of over 0.2 eV (0.61 on average) were 25% off, and 100% had the right sign. So rev-vdW-DF2 missed our pass mark (0.2 eV and 25%, with differences under 50% off and 85% right in sign). Trends between faces are barely tested. No measured case had a halogen, a precursor or a large ligand, or was on Mo or a compound.", "A random 75 early fragments were searched again, about three times as hard and from another seed. In rev-vdW-DF2 that found a state over 0.1 eV lower (3% of a mean formation energy) in 6 of them, by at most 0.8 eV. The larger ones among them had had about 50 to 65 starts on PET-MAD, where later ones have 112."], "formation_energy_eV": {"reaction": "3 CH4(g) → CH3CHC* + 4 H2(g)", "rev-vdW-DF2": 1.73, "r²SCAN+rVV10": 2.01, "optB88-vdW": 1.77, "RPBE": 2.8, "range": "1.07 eV, 52% of their mean size (0.28 eV without RPBE)", "signs": "agree"}, "in_rev-vdW-DF2": {"bonded": "C to 4 Mo; C to 1 Mo", "bonds_to_the_slab_Å": {"C1–Mo(s)": [2.19, 2.21, 2.24, 2.3], "C2–Mo(s)": [2.32]}, "own_bonds_Å": {"C1–C2": 1.44, "C2–H3": 1.1, "C2–C4": 1.51, "C4–H5": 1.1, "C4–H6": 1.1, "C4–H7": 1.1}, "bader_charge_e": -1.04, "bader_charges_e": {"C1": -0.87, "C2": -0.17, "H3": -0.0, "C4": 0.03, "H5": -0.0, "H6": -0.0, "H7": -0.03}, "work_function_eV": {"clean": 4.15, "with_it": 4.08}, "d_band_centre_of_the_bonded_atoms_when_clean_eV": -0.3, "largest_move_of_a_slab_atom_Å": 0.17, "wavenumbers_cm-1": "101 123 173 253 297 364 484 547 772 878 996 1040 1164 1326 1349 1410 1433 2901 2927 2954 2984", "poses_and_their_eV_above_it_on_the_structures_mesh": [["C to 4 Mo; C to 1 Mo", 0.0], ["C to 4 Mo; C to 1 Mo", 0.2], ["C to 3 Mo; C to 2 Mo; C to 1 Mo; H to 1 Mo", 0.51]], "structure_Å": "C1 0.00 0.00 0.76; C2 0.70 0.63 1.85; H3 1.56 0.09 2.29; C4 0.01 1.53 2.86; H5 0.71 2.27 3.28; H6 -0.40 0.94 3.69; H7 -0.82 2.09 2.40; Mo(s) -1.48 -1.45 -0.24; Mo(s) 1.37 1.38 -0.24; Mo(s) -1.48 1.33 -0.26; Mo(s) 1.30 -1.47 -0.26"}, "run_times": ["a search for a fragment's poses with the learned potential PET-MAD (115 atoms): 744 s on 16 vCPUs (Intel Xeon).", "relaxations with a learned potential, and not DFT (115 atoms): 24 s on one shared H100.", "rev-vdW-DF2 relaxation of a slab, 4 runs (108 to 115 atoms): 56 to 398 s each on 16 vCPUs (AMD EPYC, Intel Xeon).", "rev-vdW-DF2 single point on a slab, with a search for lower electronic states, 3 runs (108 to 115 atoms): 31 to 1,487 s each on 16 vCPUs (AMD EPYC, Intel Xeon).", "r²SCAN+rVV10 single point on a slab, with a search for lower electronic states, 2 runs (108 to 115 atoms): 227 to 228 s each on 16 vCPUs (AMD EPYC).", "optB88-vdW single point on a slab, with a search for lower electronic states, 2 runs (108 to 115 atoms): 94 to 95 s each on 16 vCPUs (AMD EPYC, Intel Xeon).", "RPBE single point on a slab, with a search for lower electronic states, 2 runs (108 to 115 atoms): 88 to 122 s each on 16 vCPUs (Intel Xeon).", "rev-vdW-DF2 force constants of an adsorbate by finite differences in the DFT code, 2 runs (115 atoms): 501 to 601 s each on 16 vCPUs (AMD EPYC, Intel Xeon)."]}